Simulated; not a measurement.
{"formula": "Hf4ZnC3", "space_group": "P6_3/mmc", "property": "optical response and colour of a metal", "method": {"name": "r²SCAN", "program": "dft", "known_error": "In our tests on 21 metals, its reflectance near 633 nm missed the measured one by 4 percentage points in the median, but by 19 to 28 in copper, TiN and AuAl₂, and in an earlier test by 38 in VN."}, "notes": ["The spectrum is that of independent particles, without local fields or spin–orbit coupling. The free electrons' damping isn't calculated, but taken as 0.1 eV. The transitions between bands are smeared by 0.1 eV, and their lifetimes, which would smooth peaks and dips, are left out.", "A reflectance is a flat surface's at normal incidence, and the colour is that of its mirror reflection in daylight. They and ε are means over polarisations. The film is free-standing and has that mean ε, and the sunlight is AM1.5G. The sphere is far smaller than the wavelength, and a value for a range is a mean over photon energy. The dip is the lowest clear local minimum from 390 to 750 nm, and its place is only rough.", "The lowest plasmon is taken as the first energy at which ε₁ rises through zero with an ε₂ under 2, or under 5 if that zero is sharp. The strongest peak of energy loss can lie far higher. Over 8 eV ε₁ often grazes zero, so the plasmon can be many eV wide, and another zero could have counted. Its energy hasn't been tested against measurement."], "structure": {"cell": {"a": 3.285, "c": 24.739}, "sites": [["Hf", "4e", 0, 0, 0.158], ["Hf", "4f", "1/3", "2/3", 0.0525], ["Zn", "2c", "1/3", "2/3", 0.25], ["C", "2a", 0, 0, 0], ["C", "4f", "1/3", "2/3", 0.6106]], "relaxed_in": "r²SCAN", "starting_structure": "a calculated one from the Open Quantum Materials Database"}, "values": {"unscreened_plasma_energy_of_free_electrons_eV": 3.41, "least_unscreened_plasma_energy_over_polarisations_eV": 1.81, "polarisation_of_plasmon_and_onset": "across c", "lowest_plasmon_eV": 17.66, "interband_onset_eV": null, "reflectance_percent": {"450 nm": 40, "550 nm": 35, "633 nm": 44, "650 nm": 47}, "permittivity_at_633_nm": {"ε1": -1.0, "ε2": 11}, "dip_in_reflectance": {"wavelength_nm": 550, "reflectance_percent": 35}, "interband_ε2": {"0.5 eV": 33, "0.75 eV": 39, "1 eV": 40, "1.25 eV": 26, "1.5 eV": 21, "2 eV": 10, "3 eV": 12, "5 eV": 8.0}, "plasmonic_quality_−ε1/ε2_at_633_nm": 0.1, "colour_CIELAB": {"L*": 67, "a*": 7, "b*": -3, "C*": 8}, "sunlight_absorbed_by_an_opaque_piece_percent": 48, "daylight_through_a_10_nm_film_percent": 43, "width_of_hyperbolic_range_eV": 0.05, "absorption_of_a_small_sphere_in_water_um2_per_um3": {"400 to 700 nm": 17, "700 to 1350 nm": 6.3}, "mean_interband_ε2_from_800_to_2500_nm": 33}, "ground_state": {"method": "r²SCAN", "program": "dft", "energy_above_hull_meV_per_atom": 37, "magnetic_order": "none"}, "notes_on_the_results": {"notes": ["The free electrons' plasma energy is 3.41 eV (4.0 across c and 1.8 along c). The plasmon is given for light polarised across c, where the crystal conducts best. That polarisation's ε₁ first rises through zero at 0.78 eV, but with an ε₂ of 40 that is too damped to count as a plasmon. The lowest zero that is sharp, or has little loss, is the plasmon at 17.66 eV.", "Up to 8 eV, the mean ε₂ of the transitions between bands has local peaks of 40 at 0.7 eV, 13 at 3.6 eV and 8.2 at 4.9 eV. For light polarised across c, the ε₂ of the transitions between bands is already over 1 at 0.3 eV, the lowest energy that is looked at, so no onset is given. A clear window, in which it stays under 1 just above the plasmon, is looked for only where the plasmon lies under 5 eV.", "At 633 nm, by axis, ε is −0.62 + 8.0i across c and −1.9 + 16i along c. Depending on the polarisation, it reflects 40% across c and 53% along c, a contrast of 13 points.", "Between 0.5 and 5 eV, a small sphere of it in water absorbs with its most prominent peak at 4.24 eV, where its cross-section for each volume is 56 μm² per μm³ and ε is −1.4 + 6.0i for the polarisation that absorbs most. The sphere's plasmon needs ε₁ near −3.5 and a small ε₂.", "From 0.33 eV to 0.38 eV the crystal is hyperbolic: ε₁ is negative for one polarisation and positive for another, and in both larger in size than ε₂. The loss matters least at 0.36 eV, where ε is −65 + 56i across c and 33 + 29i along c. Its lower end is set by the positive ε₁, and just beyond it ε is 28 + 28i along c. Its upper end is set by the negative ε₁, and just beyond it ε is −50 + 51i across c."]}, "run_times": {"this_property": ["r²SCAN single point with independent-particle optics (16 atoms, 338 k-points, 241 bands, k·p interpolation between the k-points): 3.3 min on 4 vCPUs (AMD EPYC)."]}}